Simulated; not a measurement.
{"formula": "Rb2ZnF4", "space_group": "I4/mmm", "property": "spin–orbit splittings at the band edges", "method": {"name": "r²SCAN with spin–orbit coupling", "program": "dft", "known_error": "In our tests on 11 semiconductors with no atom heavier than tellurium, r²SCAN's split-off energies were typically 5% under the measured ones (in Carrier and Wei, arXiv:cond-mat/0403409), while its gaps are usually too narrow, and its spin splittings have had only one test against measurement (Sakano et al., arXiv:1205.3005)."}, "notes": ["The bands, and so the gap, were made self-consistent with spin–orbit coupling, with no atom moved.", "The crystal has an inversion, which with time reversal keeps every level twofold, so no band's spins are split.", "Coordinates of k are in the reciprocal axes of the conventional cell.", "The remaining notes are on the crystal's structure and ground state.", "The gap of a halide in r²SCAN is typically 25 to 35% too narrow, by our tests."], "values": {"r²SCAN_gap_without_the_coupling_eV": 5.16, "r²SCAN_gap_with_the_coupling_eV": 5.16, "valence_top_at": "zone-boundary point k = (0.5, 0.5, 0)", "conduction_bottom_at": "Γ", "valence_spin_splitting_meV": 0, "valence_spin_splitting_coefficient_α_eV_Å": 0, "conduction_spin_splitting_meV": 0, "conduction_spin_splitting_coefficient_α_eV_Å": 0}, "structure": {"cell": {"a": 4.131, "c": 13.675}, "sites": [["Rb", "4e", 0, 0, 0.3538], ["Zn", "2a", 0, 0, 0], ["F", "4c", 0, 0.5, 0], ["F", "4e", 0, 0, 0.147]], "relaxed_in": "r²SCAN", "starting_structure": "a calculated one from the Materials Project"}, "ground_state": {"method": "r²SCAN", "program": "dft", "energy_above_hull_meV_per_atom": 0, "magnetic_order": "none"}, "notes_on_the_results": {"notes": ["Without the coupling, neither edge is a threefold level that lies clear of the other bands, so no split-off energy is given."]}, "run_times": {"this_property": ["r²SCAN+SOC single point with band energies (7 atoms, 72 k-points, with a search for the band edges over many further k-points): 6 s on 16 vCPUs (Intel Xeon)."]}}